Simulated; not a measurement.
{"molecule": "P(NHMe)3", "what": "The cross section and rate for the ionisation of tris(methylamino)phosphine by electrons, with its polarisability, in the gas", "formula": "C3H12N3P", "ligands": {"NHMe": "methylamido"}, "about": "Each species is calculated as one molecule in vacuum, in its lowest form found. Molecules are chosen to fill series, and some have never been made.", "series": ["The ions of M(NHMe)3, in the gas", "The ions of PX3, in the gas", "The ions of PH₃₋ₙ(NHMe)ₙ, in the gas", "The ions of PMe₃₋ₙ(NHMe)ₙ, in the gas", "The ions of PCl₃₋ₙ(NHMe)ₙ, in the gas"], "method": {"structure": "The lowest form found of the neutral, a singlet, from starts that the learned potential OrbMol-v2 proposed. It was relaxed in ωB97X-D3(BJ), in PySCF.", "cross_section": "The binary-encounter-Bethe (BEB) model of Kim and Rudd (Phys. Rev. A 50, 3954), a formula with no fitted constant, on the binding and kinetic energies of Hartree–Fock orbitals from PySCF 2.15.1. Those are in def2-TZVP. The level with the largest share (95%) of the orbital that ωB97X-D3(BJ)'s ion lacks is moved to ωB97M-V's vertical ionisation energy, as is any that lies above that, and the others keep Hartree–Fock's energies, which are often too deep. The rates depend strongly on those levels, so they're rougher than the peak. It's the total over all the ions that a collision gives, but leaves out excitation followed by autoionisation. Orbitals of like energies are listed together. Atoms beyond Ne have that basis uncontracted, and SBKJC core potentials, after Huo and Kim (Chem. Phys. Lett. 319, 576). Ionisation from those cores is left out.", "on_G₀W₀'s_levels": "The same sum, on ωB97X-D3(BJ)'s orbitals in that basis, with their binding energies from PySCF's G₀W₀ (density-fitted, by analytic continuation), and with no level moved. Each estimates a band of the photoelectron spectrum, without spin–orbit coupling, though beyond about 20 eV a real band often breaks up into satellites. Levels that DFT puts deeper than 40 eV only keep DFT's energies, and are marked so. A level's make-up is Löwdin's, in the free atoms' orbitals.", "dipole_and_polarisability": "ωB97M-V without its VV10 term, in PySCF, with all electrons in x2c-TZVPPall and diffuse functions. The polarisability is the electronic part alone, from the dipole in small static fields."}, "checks_against_measurements": ["On 13 measured peak cross sections of main-group molecules (etchants, CO2 and halides of Si, Ga, Ge and Sn), BEB on Hartree–Fock's levels is off by a mean of 1.54 Å² (20.6%), and it misses the limits that were set beforehand (20% in values, 50% in their differences, and 85% of those with the right sign). Its mean signed error is -9.8%, and its largest is 3.71 Å². Its differences between related molecules are 38% off, and 10 of the 11 that are clearly not zero have the right sign. On those 13, BEB on G₀W₀'s levels is off by 22.7%, and misses the limits too. On 7 more (alcohols, oxides of nitrogen and C2H2), which are too few to judge, the two are off by 12.5% and 20.6%, or 16.1% and 19.5% with a rough value for SiMe4.", "The rates, and the cross sections away from the peak, aren't checked.", "On 240 measured photoelectron bands up to 20 eV, of 50 small closed-shell molecules with no metal (matched in order), G₀W₀ is off by a mean of 0.24 eV (1.6%) and at most 1.0 eV, which passes the limit of 3% that was set beforehand. On 58 measured first bands of closed shells, many with heavy atoms, G₀W₀ is off by a mean of 0.15 eV (1.3%) and at most 0.5 eV, which passes the limit of 3% that was set beforehand. Radicals' aren't checked.", "On 16 measured polarisabilities (of hydrides, halides, three metallocenes and OsO4), ωB97M-V is off by a mean of 0.31 Å³ (3.6%), which passes the limit of 6% that was set beforehand, as do its trends. It had no case like this one, so this counts as unchecked."], "vertical_ionisation_energy_eV": {"ωB97M-V": 7.92, "PBE0-D3(BJ)": 7.7, "r²SCAN-D4": 7.55, "B2GP-PLYP-D3(BJ)": 7.87, "CCSD(T)": 7.99}, "Hartree–Fock_orbitals_[binding_eV,kinetic_eV,electrons]": [[8.6, 30.7, 2, "moved to the ionisation energy"], [9.9, 44.2, 2], [10.9, 40.5, 2], [11.8, 34.9, 2], [13.3, 35.7, 2], [13.8, 33.0, 2], [14.6, 28.7, 2], [14.7, 35.7, 2], [15.7, 29.2, 4], [16.1, 32.1, 2], [16.6, 33.4, 2], [17.1, 33.1, 4], [18.5, 30.2, 2], [20.8, 30.7, 2], [23.9, 39.2, 2], [24.6, 37.0, 2], [25.2, 33.8, 2], [31.5, 48.3, 4], [33.2, 41.4, 2], [306.0, 436.0, 6], [422.7, 601.8, 6]], "BEB_cross_section_Å²": {"8 eV": 0.0169, "10 eV": 0.515, "12 eV": 1.31, "15 eV": 2.92, "20 eV": 6.67, "30 eV": 12.5, "50 eV": 17.6, "70 eV": 18.7, "100 eV": 18.2, "200 eV": 14.5, "500 eV": 8.5, "1000 eV": 5.15}, "its_peak": {"eV": 75, "Å²": 18.7}, "BEB_rate_coefficient_for_Maxwellian_electrons_m³_per_s": {"kT = 2 eV": {"value": 7.2e-16, "with_the_methods'_highest_and_lowest_ionisation_energies": [7e-16, 8.7e-16]}, "kT = 3 eV": {"value": 4.6e-15, "with_the_methods'_highest_and_lowest_ionisation_energies": [4.5e-15, 5.1e-15]}, "kT = 5 eV": {"value": 2.6e-14, "with_the_methods'_highest_and_lowest_ionisation_energies": [2.6e-14, 2.8e-14]}, "kT = 10 eV": {"value": 1.3e-13, "with_the_methods'_highest_and_lowest_ionisation_energies": [1.3e-13, 1.3e-13]}}, "on_G₀W₀'s_levels": {"G₀W₀_levels_[binding_eV,kinetic_eV,electrons,make-up]": [[8.1, 34.3, 2, "42% N 2p, 32% P 3p"], [8.8, 45.4, 2, "85% N 2p"], [9.8, 41.5, 2, "67% N 2p"], [10.7, 33.9, 2, "43% N 2p, 25% P 3p"], [12.5, 36.3, 2, "31% N 2p, 29% C 2p"], [13.0, 33.8, 2, "36% C 2p, 35% H 1s"], [13.8, 29.1, 2, "49% C 2p, 37% H 1s"], [13.8, 36.2, 2, "43% C 2p, 27% N 2p"], [14.7, 29.2, 4, "50% C 2p, 28% H 1s"], [14.9, 32.6, 2, "40% C 2p, 30% N 2p"], [15.3, 33.8, 2, "39% N 2p, 35% C 2p"], [15.9, 34.2, 4, "39% N 2p, 32% C 2p"], [17.0, 30.6, 2, "49% N 2p"], [18.9, 31.9, 2, "46% N 2p"], [21.4, 40.5, 2, "35% H 1s, 32% C 2s"], [21.9, 38.0, 2, "32% C 2s, 32% H 1s"], [22.4, 34.2, 2, "36% C 2s, 25% N 2p"], [27.0, 49.1, 4, "50% N 2s"], [28.3, 41.1, 2, "48% N 2s"], [280.0, 435.5, 6, "99% C 1s", "DFT's"], [391.6, 601.4, 6, "100% N 1s", "DFT's"]], "BEB_cross_section_Å²": {"10 eV": 0.591, "12 eV": 1.66, "15 eV": 3.67, "20 eV": 8.2, "30 eV": 14.7, "50 eV": 20.1, "70 eV": 21.1, "100 eV": 20.4, "200 eV": 16.1, "500 eV": 9.36, "1000 eV": 5.65}, "its_peak": {"eV": 72, "Å²": 21.1}, "BEB_rate_coefficient_for_Maxwellian_electrons_m³_per_s": {"kT = 2 eV": 8.6e-16, "kT = 3 eV": 5.6e-15, "kT = 5 eV": 3.2e-14, "kT = 10 eV": 1.5e-13}, "agreement": "Its first level, at 8.10 eV, is 2% above ωB97M-V's vertical ionisation energy. Its peak is 13% above that on Hartree–Fock's levels, and its rate at kT = 3 eV is 22% above theirs."}, "in_ωB97M-V": {"dipole_moment_D": 1.34, "mean_polarisability_Å³": 13.8}, "atoms_in_ωB97X-D3(BJ)_Å": "P 0.000 0.000 0.000; C -2.425 0.044 1.199; N -1.214 -0.742 0.977; H -2.962 0.311 0.268; H -2.159 0.979 1.712; H -3.116 -0.514 1.850; H -1.426 -1.659 0.603; C 0.959 0.912 2.444; N 0.481 1.193 1.100; H 0.850 1.798 3.089; H 2.017 0.592 2.472; H 0.345 0.106 2.873; H 0.866 2.017 0.666; C 2.282 -1.307 -0.666; N 1.056 -1.325 0.117; H 2.060 -0.919 -1.672; H 2.683 -2.326 -0.782; H 3.078 -0.672 -0.231; H 1.166 -1.708 1.048", "run_times": ["ωB97X-D3(BJ) relaxations of a neutral species, with its vibrations, and its single points in four functionals and with spin–orbit coupling, and its ions at that structure, its Hartree–Fock orbitals and its dipole in small fields, in PySCF (19 atoms): 830 s on 8 vCPUs (AMD EPYC).", "ωB97X-D3(BJ) single points of a neutral and its cation, with the neutral's Hartree–Fock orbitals and G0W0 levels, in PySCF (19 atoms): 110 s on 8 vCPUs (AMD EPYC)."]}